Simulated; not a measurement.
{"formula": "LaRhSe3", "space_group": "Pnma", "property": "relaxed structure and formation energy", "method": {"name": "r²SCAN", "program": "dft", "known_error": "On compounds other than oxides and halides in our tests, it missed measured formation enthalpies by 0.06 eV per atom and volumes by 1.6% on average. Its competing phases and elements may have used one too. Put on one zero, their energies agreed within 0.13 meV per atom in nine of ten, but about one magnetic run in fifty ended in another state."}, "notes": ["A learned potential took the relaxation's first steps, and DFT finished it. No distortion of lower symmetry was looked for, except any that an order of spins or orbitals brings, so the crystal may be unstable against one.", "The hull is built from a list of measured and predicted phases of these elements, in the same method. Most of those were relaxed by a learned potential and then loosely by DFT, which in a few left the potential's cell as it was.", "In our tests the cohesive energies of 22 transition metals missed by 0.4 eV per atom on average, and a compound carries its elements' errors in proportion.", "A label such as Se1 counts that element's sites, in the structure's order.", "The formation energy is relative to double hcp La, fcc Rh and trigonal Se.", "Our list of phases has no other structure of this formula, so none was compared."], "caution": "Some of these results are doubtful; see the notes after them.", "values": {"formation_energy_eV_per_atom": -1.426, "energy_above_hull_meV_per_atom": 4, "cohesive_energy_eV_per_atom": 4.82, "band_gap_eV": 0.4, "gap_is_direct": false, "least_direct_gap_eV": 0.49, "density_g_per_cm3": 7.13, "volume_Å3_per_atom": 22.3, "magnetic_order": "none", "dimensions_of_bonding": 3, "is_polar": false, "nearest_neighbours_Å": {"Rh–Se": 2.47, "La–Se": 3.09}, "neighbours": {"La": "9 Se at 3.09 to 3.36 Å and 1 Rh at 3.51 Å", "Rh": "6 Se (1 at 2.47, 1 at 2.53 and 4 at 2.54 Å) and 1 La at 3.51 Å [RhSe₆ octahedron, angles 76 to 104°]", "Se1": "3 Rh (1 at 2.47 and 2 at 2.54 Å) and 2 La at 3.24 and 3.36 Å", "Se2": "1 Rh at 2.53 Å and 4 La (2 at 3.11 and 2 at 3.12 Å)", "Se3": "2 Rh at 2.54 Å (104° apart) and 3 La (2 at 3.09 and 1 at 3.17 Å)"}, "shortest_distances_of_other_pairs_Å": {"Rh–Rh": 3.69, "La–La": 4.0}, "lowest_mixture_of_other_formulas": [{"formula": "La2Se3", "space_group": "Pnma", "share_of_atoms": 0.5, "formation_energy_eV_per_atom": -2.348, "structure_is_by_analogy": true}, {"formula": "Rh2Se3", "space_group": "Pbcn", "share_of_atoms": 0.5, "formation_energy_eV_per_atom": -0.512, "structure_is_from": "the Materials Project"}], "energy_above_that_mixture_meV_per_atom": 4}, "structure": {"cell": {"a": 8.174, "b": 3.999, "c": 13.646}, "sites": [["La", "4c", 0.1051, 0.25, 0.1707], ["Rh", "4c", 0.329, 0.25, 0.951], ["Se", "4c", -0.0003, 0.25, 0.3994], ["Se", "4c", 0.1804, 0.25, 0.7884], ["Se", "4c", 0.3444, 0.25, 0.501]], "relaxed_in": "r²SCAN", "before_relaxation": {"source": "a calculated one from the Open Quantum Materials Database", "space_group": "Pnma", "cell": {"a": 8.167, "b": 4.022, "c": 13.573}, "sites": [["La", "4c", 0.1106, 0.25, 0.1713], ["Rh", "4c", 0.3258, 0.25, 0.9511], ["Se", "4c", 0.0019, 0.25, 0.3993], ["Se", "4c", 0.1738, 0.25, 0.7875], ["Se", "4c", 0.349, 0.25, 0.5001]]}}, "notes_on_the_results": {"notes": ["With a gap as narrow as this crystal's, r²SCAN can put the wrong valley lowest, as it does in Ge.", "Through its 9 Se, La shares faces with 4 La and 1 Rh, edges with 2 La and 4 Rh, and corners with 4 La and 5 Rh. Through its 6 Se, Rh shares a face with 1 La, edges with 4 La and 4 Rh, and corners with 5 La.", "The relaxed crystal is itself among the listed phases, one from OQMD.", "No moments survive from a start with parallel spins.", "The band gap is indirect, from Γ to a point near k = (0.02, 0.31, 0.39). The least direct gap lies at Γ. Here k is in the reciprocal axes of the conventional cell.", "In r²SCAN, a gap as narrow as this crystal's is often half the real one, or less."]}, "run_times": {"relaxation_and_ground_state": ["The learned potential PET-MAD, first guess at the structure, which DFT may not use (20 atoms): 16 s on 4 vCPUs (AMD EPYC).", "r²SCAN single point, 3 runs (20 atoms): from 32 s (84 k-points) to 44 s (96 k-points) on 4 vCPUs (AMD EPYC), summing to 1.9 min.", "r²SCAN relaxation (20 atoms, 48 k-points, 8 steps): 25 s on 16 vCPUs (AMD EPYC).", "r²SCAN single point with band energies, 4 runs (20 atoms, 60 k-points): from 8 s (bands at 20 k-points) to 25 s (bands at 88 k-points) on 16 vCPUs (AMD EPYC), summing to 58 s.", "Together these used 31 vCPU-minutes."]}}